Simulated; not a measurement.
{"material": "amorphous SiO₂/largely crystalline HfO₂ with an oxide layer of Ge", "family": "dipole layers between amorphous silica and largely crystalline hafnia", "design": {"dopant": "Ge", "codopant": null, "share": 50}, "added_cations_1e14_per_cm2": {"Ge": 7.26}, "method": "Learned potentials made this structure. NEP89 quenched the two films, and PET-MAD relaxed them, and then, with every mass set to 25 u, melted the middle of the stack at 5000 K, held it at 3200 K for 4.5 ps, cooled it to 1400 K in 9 ps and then to 100 K, and relaxed it. r²SCAN at 500 eV (PAW, Γ point, dipole correction) then relaxed it for up to 12 steps, towards 0.12 eV/Å. Atoms tagged 0 stayed where the potentials put them, and those tagged 2 moved as one body. The undoped stacks' and crystalline oxides' values were calculated beforehand in the DFT code, with the same PAW files. A threshold shift is the vacuum step of a blank, which is the same stack with a layer of HfO₂, less this stack's.", "check_against_measurements": "This method missed its check: for six elements, differences between mean shifts were 0.32 V off, where 0.25 was allowed and predicting no change gives 0.44. That supports a large change's direction, and not its size. The other quantities are unchecked. No measured shift was compared for Ge.", "limits": "There is no silicon channel, gate metal or fixed charge, and the layer was put at the interface by hand. The potentials have no explicit long-range electrostatics. PET-MAD's energies favour large dipoles more than r²SCAN's do, so it probably exaggerates differences between layers. The slab's free faces can set its gap. The melt's height is fixed by an assumed volume for each oxide, which the added thickness mostly repeats.", "note": "This is one small glass. Its step scatters from glass to glass by 0.6 to 1.2 V, depending on the layer, so only the mean of many is a prediction. A state's shares are as the DFT code divides it among the atoms, and another division would give other shares.", "zero_of_the_shifts": "The blank only adds HfO₂ to HfO₂, which should shift nothing, yet its vacuum step lies 0.26 ± 0.05 V from that of the stack with no layer, for an unknown cause. So the zero of these shifts is unsure by about that much, and those from the blank were mostly more negative than the measured ones.", "threshold_shift_of_all_cells_V": {"mean": 0.011, "standard_error": 0.078, "cells": 122, "mean_from_the_stack_with_no_layer": 0.277}, "r2SCAN": {"vacuum_step_hafnia_less_silica_eV": -0.516, "slab_gap_eV": 2.958, "highest_filled_state_shares": {"O": 0.95, "Si": 0.0, "Hf": 0.05, "Ge": 0.0}, "lowest_empty_state_shares": {"O": 0.55, "Si": 0.02, "Hf": 0.12, "Ge": 0.31}, "threshold_shift_V": -0.574, "largest_force_left_eV_per_angstrom": 0.099, "dopants": {"Ge": {"effective_coordination_number": 3.98, "oxygen_bond_angstrom": 1.759, "share_of_its_oxygens_on_Si": 0.31, "share_of_its_oxygens_on_Hf": 0.5}}, "Si_O_Si_bridges": 43, "oxygens_on_one_Si": 10, "O_O_bonds": 0}, "structure_from_the_learned_potentials": {"cell_angstrom": [10.5, 10.5, 29.0], "elements": "O O O Si O O Si Si O O O O O O Si O O Si Si O O O Si O O Si Si Si Si O O O Si Si O O O O O O O O O Si O Si O O O O O O Si Si Si O Si O Si O Si O O Si O Si Si O O O O O O O Hf Hf O O O Hf O O O Hf O Hf Hf O O O O Hf O Hf O O Hf O Hf O Hf O O Hf O Hf O O O O O O Hf O O O O Hf Hf Hf O O O O O Hf O Hf O O O Hf Hf Hf O O Hf O Hf O O O O O Ge O O Ge O O O Ge O Ge O O Ge O Ge O O O O Ge Ge O O O", "tags": "010101000100110001111001111100000010100001110011001100111000000011110011212111122111122221111111211112222122122221112211222111121211211221221121111111111111111111111111", "positions_angstrom": [[1.491, 1.993, 8.796], [2.342, 4.173, 10.186], [9.067, 2.102, 5.29], [6.544, 8.958, 10.549], [9.126, 8.83, 7.448], [2.91, 5.764, 12.218], [10.117, 4.784, 8.172], [3.852, 3.66, 6.459], [1.049, 8.034, 7.514], [5.054, 8.649, 10.083], [8.272, 7.332, 5.447], [5.706, 0.946, 8.017], [7.308, 1.932, 9.983], [0.472, 10.093, 8.964], [5.2, 6.271, 7.074], [8.322, 10.027, 5.252], [3.523, 3.583, 8.019], [0.709, 0.945, 9.778], [2.189, 4.376, 11.777], [0.619, 4.491, 12.163], [9.065, 8.488, 12.481], [2.605, 4.09, 5.547], [10.39, 8.672, 8.45], [1.563, 0.775, 11.167], [9.186, 6.121, 11.679], [8.518, 2.051, 11.067], [6.931, 3.611, 15.179], [9.788, 4.713, 11.289], [1.323, 4.971, 5.921], [8.034, 4.657, 5.644], [4.728, 7.453, 6.068], [4.507, 6.543, 8.521], [7.152, 0.854, 8.768], [3.943, 8.838, 6.364], [2.744, 7.624, 10.324], [4.949, 4.838, 6.369], [10.164, 4.727, 9.734], [9.481, 3.463, 7.468], [6.614, 1.457, 5.571], [8.233, 0.871, 7.549], [0.058, 4.29, 5.182], [7.281, 9.937, 9.514], [2.696, 2.991, 12.473], [3.92, 7.907, 9.21], [1.112, 4.947, 7.549], [1.286, 8.006, 5.902], [9.801, 1.549, 10.247], [3.66, 1.944, 10.314], [4.82, 10.1, 5.937], [6.773, 6.34, 7.335], [8.669, 3.595, 11.506], [9.966, 7.904, 9.833], [9.26, 3.594, 5.85], [5.319, 1.043, 6.427], [2.786, 2.907, 9.269], [6.547, 9.626, 12.04], [2.892, 1.54, 11.723], [9.29, 6.03, 7.532], [9.034, 8.709, 5.823], [0.013, 8.662, 5.174], [8.076, 6.075, 6.451], [2.578, 8.879, 5.513], [1.52, 6.485, 5.424], [8.101, 0.973, 5.926], [7.447, 7.63, 10.573], [2.573, 7.348, 11.943], [8.974, 7.585, 11.082], [1.085, 7.69, 12.485], [3.565, 8.89, 7.942], [4.25, 2.17, 6.031], [2.95, 3.308, 15.264], [8.407, 1.3, 12.524], [6.855, 5.433, 23.12], [4.51, 4.286, 17.632], [4.143, 5.67, 23.22], [8.39, 0.795, 18.953], [0.314, 2.189, 13.786], [4.983, 6.6, 18.778], [6.723, 6.551, 16.287], [4.26, 1.768, 23.259], [8.167, 0.319, 23.262], [4.162, 6.694, 15.361], [9.628, 4.582, 18.662], [5.605, 8.657, 19.125], [8.351, 3.585, 14.361], [6.925, 7.361, 22.434], [1.361, 3.626, 21.651], [5.222, 7.383, 23.653], [10.441, 3.551, 23.239], [0.016, 9.213, 14.809], [1.503, 6.877, 15.281], [0.138, 5.747, 16.147], [7.494, 7.091, 18.752], [10.32, 10.396, 16.362], [8.228, 1.474, 20.853], [1.492, 1.038, 15.955], [9.518, 9.141, 23.055], [1.982, 4.067, 19.782], [3.115, 5.586, 18.805], [7.157, 1.469, 17.662], [0.621, 3.362, 18.308], [7.984, 8.119, 23.826], [8.27, 6.243, 21.289], [9.133, 5.17, 22.814], [5.65, 2.017, 21.826], [2.682, 0.401, 17.7], [2.674, 2.177, 22.178], [4.853, 5.458, 21.405], [1.804, 0.215, 19.579], [2.289, 5.083, 22.657], [2.938, 0.06, 23.419], [8.442, 9.074, 21.345], [6.345, 3.939, 21.672], [2.714, 7.378, 17.74], [3.14, 9.328, 21.119], [10.127, 1.564, 18.063], [10.216, 6.83, 23.3], [4.133, 8.997, 22.889], [7.96, 8.023, 16.884], [6.548, 0.514, 16.103], [4.59, 3.718, 23.734], [5.451, 0.078, 23.38], [7.978, 3.358, 22.718], [0.231, 3.615, 16.131], [0.301, 7.617, 19.832], [9.345, 6.342, 19.551], [6.272, 9.163, 17.301], [9.344, 1.862, 22.596], [6.806, 4.228, 19.767], [0.165, 0.413, 23.207], [2.63, 6.821, 20.281], [6.395, 5.23, 18.143], [6.787, 0.178, 21.754], [2.039, 8.606, 19.38], [9.61, 6.536, 14.555], [2.836, 7.411, 23.115], [1.647, 0.281, 21.686], [8.912, 9.693, 17.672], [1.253, 6.888, 21.908], [5.758, 8.832, 21.486], [0.312, 1.936, 21.088], [10.491, 5.244, 21.197], [0.795, 8.857, 22.022], [6.709, 10.248, 19.675], [2.862, 7.646, 16.009], [4.48, 1.233, 16.749], [5.872, 4.63, 14.444], [3.808, 9.657, 13.815], [3.908, 9.513, 18.551], [3.502, 0.6, 12.898], [7.718, 9.152, 15.091], [9.053, 2.023, 14.002], [2.526, 2.432, 17.88], [5.758, 6.302, 14.849], [8.76, 0.993, 15.396], [3.042, 9.322, 15.396], [3.843, 2.906, 16.759], [1.27, 9.46, 17.493], [1.324, 2.604, 15.164], [7.152, 4.06, 16.707], [1.606, 5.121, 17.523], [9.634, 6.928, 17.358], [6.26, 2.15, 15.03], [10.296, 7.895, 13.692], [6.816, 8.899, 13.601], [5.454, 9.839, 14.414], [3.634, 8.269, 12.781], [6.351, 7.221, 13.49]]}, "structure_after_r2SCAN": {"cell_angstrom": [10.5, 10.5, 29.0], "elements": "O O O Si O O Si Si O O O O O O Si O O Si Si O O O Si O O Si Si Si Si O O O Si Si O O O O O O O O O Si O Si O O O O O O Si Si Si O Si O Si O Si O O Si O Si Si O O O O O O O Hf Hf O O O Hf O O O Hf O Hf Hf O O O O Hf O Hf O O Hf O Hf O Hf O O Hf O Hf O O O O O O Hf O O O O Hf Hf Hf O O O O O Hf O Hf O O O Hf Hf Hf O O Hf O Hf O O O O O Ge O O Ge O O O Ge O Ge O O Ge O Ge O O O O Ge Ge O O O", "tags": "010101000100110001111001111100000010100001110011001100111000000011110011212111122111122221111111211112222122122221112211222111121211211221221121111111111111111111111111", "positions_angstrom": [[1.491, 1.993, 8.796], [2.311, 4.179, 10.145], [9.067, 2.102, 5.29], [6.561, 8.934, 10.42], [9.126, 8.83, 7.448], [2.883, 5.779, 12.154], [10.117, 4.784, 8.172], [3.852, 3.66, 6.459], [1.049, 8.034, 7.514], [5.043, 8.632, 10.062], [8.272, 7.332, 5.447], [5.706, 0.946, 8.017], [7.279, 1.868, 10.015], [0.478, 10.08, 8.972], [5.2, 6.271, 7.074], [8.322, 10.027, 5.252], [3.523, 3.583, 8.019], [0.714, 0.943, 9.763], [2.169, 4.393, 11.731], [0.598, 4.48, 12.139], [9.03, 8.498, 12.408], [2.605, 4.09, 5.547], [10.39, 8.672, 8.45], [1.58, 0.775, 11.137], [9.156, 6.116, 11.694], [8.538, 2.041, 11.027], [7.243, 3.678, 14.883], [9.76, 4.716, 11.276], [1.323, 4.971, 5.921], [8.034, 4.657, 5.644], [4.728, 7.453, 6.068], [4.507, 6.543, 8.521], [7.152, 0.854, 8.768], [3.943, 8.838, 6.364], [2.701, 7.622, 10.256], [4.949, 4.838, 6.369], [10.17, 4.775, 9.73], [9.481, 3.463, 7.468], [6.614, 1.457, 5.571], [8.233, 0.871, 7.549], [0.058, 4.29, 5.182], [7.286, 9.865, 9.344], [2.713, 3.014, 12.411], [3.905, 7.9, 9.194], [1.112, 4.947, 7.549], [1.286, 8.006, 5.902], [9.801, 1.579, 10.155], [3.676, 1.96, 10.275], [4.82, 10.1, 5.937], [6.773, 6.34, 7.335], [8.629, 3.601, 11.4], [9.97, 7.872, 9.808], [9.26, 3.594, 5.85], [5.319, 1.043, 6.427], [2.779, 2.909, 9.255], [6.648, 9.715, 11.834], [2.913, 1.549, 11.678], [9.29, 6.03, 7.532], [9.034, 8.709, 5.823], [0.013, 8.662, 5.174], [8.076, 6.075, 6.451], [2.578, 8.879, 5.513], [1.52, 6.485, 5.424], [8.101, 0.973, 5.926], [7.444, 7.591, 10.479], [2.536, 7.356, 11.873], [8.955, 7.556, 11.034], [1.018, 7.649, 12.356], [3.565, 8.89, 7.942], [4.25, 2.17, 6.031], [3.264, 3.278, 14.976], [8.55, 1.279, 12.46], [7.111, 5.442, 22.794], [4.803, 4.274, 17.324], [4.399, 5.679, 22.893], [8.623, 0.728, 18.678], [0.564, 2.086, 13.564], [5.229, 6.588, 18.474], [6.828, 6.638, 16.004], [4.516, 1.776, 22.933], [8.423, 0.327, 22.935], [4.238, 6.515, 15.007], [9.987, 4.636, 18.164], [5.934, 8.611, 18.756], [8.71, 3.646, 14.133], [7.18, 7.369, 22.107], [1.617, 3.635, 21.324], [5.477, 7.392, 23.326], [10.697, 3.559, 22.913], [0.235, 9.316, 14.596], [1.552, 6.807, 15.036], [0.28, 5.635, 16.05], [7.759, 7.066, 18.39], [10.611, 10.454, 16.213], [8.488, 1.477, 20.539], [1.834, 0.995, 15.672], [9.773, 9.149, 22.728], [2.268, 4.044, 19.462], [3.388, 5.575, 18.504], [7.426, 1.496, 17.414], [0.929, 3.275, 18.04], [8.239, 8.127, 23.5], [8.526, 6.252, 20.962], [9.389, 5.178, 22.487], [5.906, 2.025, 21.5], [3.03, 0.352, 17.395], [2.93, 2.185, 21.851], [5.109, 5.466, 21.078], [2.128, 0.245, 19.256], [2.545, 5.091, 22.33], [3.194, 0.068, 23.092], [8.698, 9.082, 21.018], [6.601, 3.947, 21.345], [2.939, 7.329, 17.438], [3.383, 9.328, 20.807], [10.396, 1.502, 17.79], [10.472, 6.838, 22.973], [4.388, 9.005, 22.563], [8.297, 7.968, 16.461], [6.856, 0.536, 15.84], [4.846, 3.726, 23.408], [5.707, 0.086, 23.053], [8.234, 3.366, 22.392], [0.534, 3.504, 15.869], [0.556, 7.617, 19.569], [9.628, 6.338, 19.239], [6.598, 9.167, 16.978], [9.6, 1.87, 22.27], [7.115, 4.256, 19.459], [0.421, 0.421, 22.88], [2.875, 6.8, 19.962], [6.667, 5.263, 17.849], [7.043, 0.186, 21.427], [2.31, 8.601, 19.078], [9.494, 6.799, 14.68], [3.092, 7.419, 22.789], [1.902, 0.289, 21.36], [9.153, 9.647, 17.372], [1.509, 6.896, 21.581], [6.014, 8.84, 21.16], [0.563, 1.965, 20.725], [10.738, 5.223, 20.839], [1.051, 8.865, 21.696], [6.946, 10.257, 19.361], [2.991, 7.516, 15.704], [4.797, 1.231, 16.449], [6.202, 4.675, 14.104], [3.957, 9.662, 13.68], [4.201, 9.433, 18.243], [3.571, 0.632, 12.829], [7.938, 9.261, 14.792], [9.322, 2.027, 13.865], [2.831, 2.4, 17.579], [5.9, 6.313, 14.564], [9.023, 1.032, 15.255], [3.268, 9.232, 15.261], [4.143, 2.89, 16.47], [1.542, 9.452, 17.256], [1.65, 2.553, 14.873], [7.494, 4.168, 16.392], [1.898, 5.074, 17.195], [9.959, 6.997, 17.2], [6.603, 2.203, 14.754], [10.323, 7.96, 13.631], [7.001, 8.951, 13.357], [5.617, 9.87, 14.192], [3.596, 8.301, 12.66], [6.416, 7.311, 13.232]]}, "run_times": ["melt and quench of 2 cells with the learned potential PET-MAD, 64 runs (168 atoms): 2,081 to 5,471 s each on 4 vCPUs (AMD EPYC, Intel Xeon).", "r²SCAN relaxation, 127 runs (168 atoms): 105 to 749 s each on 16 vCPUs (AMD EPYC, Intel Xeon).", "HSE06 single point, 4 runs (168 atoms): 431 to 1,491 s each on 16 vCPUs (AMD EPYC, Intel Xeon)."]}